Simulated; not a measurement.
{"formula": "Zr3TiZn2", "space_group": "P4/mmm", "property": "plasma frequency and Fermi velocity", "method": {"name": "r²SCAN", "program": "The DFT code and BoltzTraP2 26.3.1", "known_error": "In our tests on 28 metals, its plasma frequencies missed the measured ones by 13% in the median and were mostly too high, most of all in the magnets Fe and FeSn, at 1.7 and 2.6 times the measured."}, "notes": ["BoltzTraP2 interpolated the bands from 1470 irreducible k-points. The sums over the Fermi surface are at 300 K, without spin–orbit coupling. The plasma frequency is Drude's, unscreened. All electrons are taken to have one mean free path λ, which isn't calculated. Correlations that make electrons heavier are left out.", "These are the figures of the magnetic order that is given, and can change much with that order.", "The remaining notes are on the crystal's structure and ground state.", "r²SCAN can give a metal moments that are too large, or that the real one lacks, and can choose the wrong order."], "structure": {"cell": {"a": 3.352, "c": 10.267}, "sites": [["Zr", "1a", 0, 0, 0], ["Zr", "2g", 0, 0, 0.3256], ["Ti", "1d", 0.5, 0.5, 0.5], ["Zn", "2h", 0.5, 0.5, 0.1639]], "relaxed_in": "r²SCAN", "starting_structure": "a calculated one from the Alexandria database"}, "values": {"plasma_frequency_eV": 2.59, "rms_fermi_velocity_1e5_m_per_s": 2.61, "resistivity_times_mean_free_path_1e-16_ohm_m2": 20.3, "lowest_plasma_frequency_eV": 2.03, "highest_plasma_frequency_eV": 2.83, "resistivity_times_mean_free_path_along_best_axis_1e-16_ohm_m2": 17.3, "resistivity_times_mean_free_path_along_worst_axis_1e-16_ohm_m2": 31.4}, "ground_state": {"method": "r²SCAN", "program": "dft", "energy_above_hull_meV_per_atom": 18, "magnetic_order": "antiferromagnetic"}, "notes_on_the_results": {"notes": ["The plasma frequency is 2.83 eV in the ab plane and 2.03 along c, with a root mean square of 2.59. On their own k-mesh, these sums have 0.73 states per eV and atom at the Fermi level.", "The resistivity times λ is 17.3 × 10⁻¹⁶ Ω m² in the ab plane and 31.4 along c, with a harmonic mean of 20.3."]}, "run_times": {"this_property": ["r²SCAN single point with band energies, 10 runs (12 atoms, 384 k-points, spin-polarised): from 16 s (bands at 40 k-points) to 63 s (bands at 735 k-points) on 16 vCPUs (AMD EPYC), summing to 6.2 min.", "BoltzTraP2, band interpolation and Boltzmann transport, 5 runs (12 atoms, 26 bands): from 5 s (40 irreducible k-points) to 22 s (1,470 irreducible k-points) on 4 vCPUs (Intel Xeon), summing to 46 s.", "Together these used 1.7 vCPU-hours."]}}